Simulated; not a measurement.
{"formula": "Ag2PbSiS4", "space_group": "I222", "property": "effective masses", "method": {"name": "r²SCAN without spin–orbit coupling or phonons, as the bare bands' conductivity masses, averaged over each edge's carriers at 300 K", "program": "The DFT code and BoltzTraP2 26.3.1"}, "notes": ["A carrier's mass is the harmonic mean over directions.", "The distance to the next band is the least at one k-point, among the states within 0.1 eV of the edge.", "Spin–orbit coupling on its heavy atoms can change the masses markedly.", "Coordinates of k are in the reciprocal axes of the conventional cell.", "The remaining notes are on the crystal's structure and ground state.", "The ground state's two gaps alone don't show whether spin–orbit coupling has inverted the bands.", "r²SCAN puts Cu's and Ag's filled d levels too high, so such a compound's gap is typically 0.6 to 1.1 eV too narrow, and can close.", "With spin–orbit coupling a gap in r²SCAN is usually too narrow, unless the bands are inverted, so it needn't be nearer the real one than the gap without."], "caution": "Some of these results are doubtful; see the notes after them.", "values": {"electron_mass_mₑ": 0.56, "electron_masses_by_direction_mₑ": {"along c": 0.52, "along b": 0.58, "along a": 0.59}, "electron_density_of_states_mass_mₑ": 2.8, "effective_density_of_conduction_states_at_300_K_per_cm3": 1.2e+20, "conduction_bottom_at": "near k = (0.26, 0.22, 0.63)", "distance_to_the_next_conduction_band_eV": 0.31, "hole_mass_mₑ": 0.42, "hole_masses_by_direction_mₑ": {"along a": 0.31, "along b": 0.37, "along c": 0.86}, "hole_density_of_states_mass_mₑ": 0.45, "effective_density_of_valence_states_at_300_K_per_cm3": 7.6e+18, "valence_top_at": "zone-boundary point k = (0, 0, 1)", "distance_to_the_next_valence_band_eV": 1.62}, "structure": {"cell": {"a": 6.786, "b": 6.902, "c": 7.484}, "sites": [["Ag", "4i", 0, 0, 0.2983], ["Pb", "2b", 0.5, 0, 0], ["Si", "2d", 0, 0.5, 0], ["S", "8k", 0.1814, 0.3196, 0.8371]], "relaxed_in": "r²SCAN", "starting_structure": "a calculated one, made by putting other elements into a structure from the Materials Project or the Crystallography Open Database and relaxing it with the learned potential PET-OMat"}, "ground_state": {"method": "r²SCAN", "program": "dft", "energy_above_hull_meV_per_atom": 11, "magnetic_order": "none"}, "notes_on_the_results": {"notes": ["The remaining notes are on the crystal's structure and ground state.", "Another structure of this formula, one from OQMD in space group Ama2, lies 9 meV per atom below the crystal."], "on_the_method": {"known_error": "Spin–orbit coupling takes much of this crystal's gap, so these masses can be far off, which our tests don't cover."}}, "run_times": {"this_property": ["r²SCAN single point with band energies, 2 runs (8 atoms, 5×5×5 k-mesh): 9 s (bands at 1 k-point) and 18 s (bands at 58 k-points) on 4 vCPUs (Intel Xeon).", "r²SCAN single point with band energies, 5 runs (8 atoms, 5×5×5 k-mesh): from 6 s (bands at 253 k-points) to 37 s (bands at 320 k-points) on 16 vCPUs, summing to 1.7 min.", "BoltzTraP2, band interpolation and Boltzmann transport (8 atoms, 3 bands, 809 irreducible k-points): 28 s on 4 vCPUs (AMD EPYC).", "Together these used 31 vCPU-minutes."]}}